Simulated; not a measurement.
{"formula": "Zr3TiZn8", "space_group": "R3m", "property": "surface energy and work function", "of": {"face": "(0 0 0 1)", "terminations": ["3 Zn, with Zr at 1.59 Å, Zn at 2.12 Å and Zr at 2.70 Å beneath it as cut", "Zr, with Zn at 0.48 Å beneath it as cut"]}, "method": {"name": "r²SCAN on a slab", "program": "dft", "known_error": "In our r²SCAN tests on four faces of Fe and Ni, work functions were 0.25 to 1.0 eV too low, and Fe's mean surface energy matched measurement; other magnets' are untested."}, "notes": ["The slab was started in the crystal's magnetic order, and no other was tried at the face.", "The surface stress is rough: in our test on one face of a metal, it went from 0.8 to 1.9 N/m with the mesh and the thickness.", "The moments are sizes, for each element's outermost atoms, however deep those lie. Each is within a sphere whose radius is about 0.4 of its atom's shortest bond, so a change in that bond at the face changes the value by that alone.", "The cut breaks 26.1 Zr–Zn (3.03 Å), 13.0 Ti–Zn (3.01 Å), 13.0 Zn–Zn (2.57 Å) and 4.3 Zr–Zr (3.20 Å) bonds per nm², for the two new faces together.", "The slab's two sides differ, so its energy and stress are their means, and any pair of numbers is in the order of the terminations.", "The slab is bare and stoichiometric. A learned potential (PET-OMat) chose its cut and starting positions, from which r²SCAN relaxed it, with its middle held. A reconstruction may have been missed, and no other thickness was tried.", "The remaining notes are on the crystal's structure and ground state.", "r²SCAN can give a metal moments that are too large, or that the real one lacks, and can choose the wrong order."], "values": {"mean_surface_energy_J_per_m2": 1.69, "work_function_eV": [4.66, 3.61], "mean_tensile_surface_stress_averaged_over_directions_N_per_m": 1.6, "outer_atoms_move_out_from_slab_middle_A": [{"Zn": -0.05}, {"Zr": -0.12}], "moment_within_spheres_of_topmost_atoms_μB": [{"Zr": 0.59, "Ti": 1.37}, {"Zr": 0.52, "Ti": 1.47}], "their_moment_within_spheres_in_the_crystal_μB": [{"Zr": 0.67, "Ti": 1.37}, {"Zr": 0.52, "Ti": 1.37}]}, "structure": {"cell": {"a": 5.154, "c": 25.272}, "sites": [["Zr", "3a", 0, 0, 0], ["Zr", "3a", 0, 0, 0.1264], ["Zr", "3a", 0, 0, 0.5036], ["Ti", "3a", 0, 0, 0.6267], ["Zn", "3a", 0, 0, 0.3142], ["Zn", "3a", 0, 0, 0.814], ["Zn", "9b", 0.167, 0.833, 0.3968], ["Zn", "9b", 0.1665, 0.8335, 0.8981]], "relaxed_in": "r²SCAN", "starting_structure": "a calculated one from the Materials Project", "slab": {"atoms": 24, "thickness_A": 16.8, "surface_cell": {"a": 5.15, "b": 5.15, "gamma": 120.0}}}, "ground_state": {"method": "r²SCAN", "program": "dft", "energy_above_hull_meV_per_atom": 2, "magnetic_order": "ferromagnetic"}, "notes_on_the_results": {"notes": ["Another cut of this face gives 1.7 J/m², as the mean of its two sides."]}, "run_times": {"this_property": ["The learned potential PET-OMat, first guess at the structure, which DFT may not use (12 atoms): 10 s on 4 vCPUs (AMD EPYC).", "The learned potential PET-OMat, screening and relaxations of candidate slabs, 3 runs (at most 96 atoms): from 83 s (1 face) to 5.7 min (12 faces) on 16 vCPUs (AMD EPYC), summing to 9.3 min.", "r²SCAN relaxation in a fixed cell, 6 runs (spin-polarised, cell with vacuum): from 22 s (24 atoms, 49 k-points, 5 steps) to 2.9 min (36 atoms, 35 k-points, 5 steps) on 16 vCPUs, summing to 8.2 min.", "r²SCAN single point, 9 runs (spin-polarised): from 30 s (24 atoms, 121 k-points, cell with vacuum) to 8.5 min (36 atoms, 121 k-points, cell with vacuum) on 16 vCPUs, summing to 22 min.", "Together these used 11 vCPU-hours.", "These runs were for 6 cuts of its faces together."]}}